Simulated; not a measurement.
{"film": "amorphous In–Ga–Zn oxide (In:Ga:Zn = 4:2:3)", "defect": "an added water molecule", "series": "Water molecules in amorphous In–Ga–Zn oxide (In:Ga:Zn = 4:2:3), from site to site", "method": "Plane-wave PAW DFT in our DFT code, at the one k-point (¼, ¼, ¼) and at the film's own fixed lattice. r²SCAN found the structures, with the middle of a smooth cutoff at 330 eV in the searches and then at 540 eV. HSE06, DD-PBE0 and HISS are single points at those structures, at 510 eV. DD-PBE0 has 1/ε∞ = 0.267 of exact exchange, by the film's calculated ε∞, and HISS is a double range-separated hybrid. An even number of electrons was relaxed without spin, and then tested for a lower magnetic state in r²SCAN, but not in the hybrids. \"HSE06, relaxed\" is no single point, but has each structure converged again in HSE06. At each charge DFT relaxed starting structures about the site. Where a first round of those gave a form of the wanted sort, with an even number of electrons, a learned potential proposed more. The lowest form of that sort was taken, which needn't be the lowest in the cell. Where hops were searched, it then settled, step by step, into any lower minimum that it reaches with its charge kept, either over less than 0.2 eV or, if that minimum is no hop away, by a way no higher than its lowest hop. The film wasn't annealed about it. Only the neutral molecule was searched, whole or split into two hydroxyls. For those, each H in turn was also tried on every O within 6 Å of the chosen one, so they needn't be neighbours. The first starts lay within about 3.5 Å of the chosen O, and were followed wherever they relaxed to. No dispersion correction was added, which would lower a molecule's energy in the film. Its turning and rattling are treated as harmonic vibrations, which is crude in a wide void. A formation energy counts from the free molecule at rest. The edges are from a 2×2×2 mesh through Γ. Electrons that spread over more than a quarter of the atoms are the band's, and give no value. Atoms' charges and spins, lengths and harmonic wavenumbers are r²SCAN's, the last with all but the defect's own atoms held. A free energy adds the ideal gases, those atoms' modes and an O₂'s spin states, less the chosen O's three modes for each O of the film that those atoms include or replace, and no other change in the film's vibrations or edges. To see whether the glass itself had relaxed, each of r²SCAN's forms was undone and relaxed, which can miss a gain. A form one hop away wasn't, and may include one. It's the end of a hop that was recorded, and others may end lower. In, Ga and Zn count as bonded to O, F or N within 2.65, 2.35 and 2.5 Å, and to Cl within 0.35 more. Two anions are bonded within 2.1 Å, or 2.3 with Cl. A metal's count of O leaves out an added O₂. Its bond to O is broken or made if it passes that length by 0.15 Å on both sides. Coordinates are in Å from the middle of the defect's anions, or from the O that has most of a lone hole, as are a form's distances to the chosen site and to other forms. The film's change leaves out any atom that is added or taken out, with its bonds.", "film's_making": "The film is modelled by 6 cubic, periodic and stoichiometric cells of 168 atoms, with no surface and no hydrogen of their own. A learned potential cooled each from a melt, at 10 K/ps from 1,900 to 700 K, at no pressure. 2 more of this film's cells were dropped for beginning to crystallise. r²SCAN relaxed the cells to zero pressure, though a cube keeps a shear stress of about 1 GPa, and aged them: it put a vacancy (neutral, and +2) or a proton at each O, or a hydride beside each metal atom, relaxed, undid that and relaxed again, and kept any form that was over 0.04 eV lower with no O–O or metal–metal bond. A wider search can still find lower ones. A sputtered or ALD film isn't made so, and its structure may differ.", "known_errors": "At 30 sites of ten such defects in three compositions, r²SCAN's search was repeated with up to twice the starts and other random shakes. Of their 55 forms, 51 kept their energy within 0.05 eV. The other four differed by 0.3 to 0.5 eV (20 to 35% of r²SCAN's mean gap), two each way, so a search can miss a lower form. In cells four times as large, relaxed again in r²SCAN at the lower cutoff and with no new search, 55 formation energies moved by 0.13 eV, and 39 levels by 0.12 (root mean squares; both about 9% of that gap). Those of charged added O, of two holes and of two trapped electrons moved by up to 0.5. At the same structures, 16 r²SCAN levels differed in VASP by 0.04 eV, and 47 formation energies by 0.08 (root mean squares; 3 and 6% of that gap).", "lab_check": "No energy or level of this defect in an amorphous film was compared with a measurement, so those and their trends with composition are unchecked. In crystals, the enthalpies of making Zn(OH)₂, GaOOH and In(OH)₃ from their metals' oxides and water vapour were compared with measured ones, at 298 K and with r²SCAN's harmonic modes. HSE06's were 20% off (0.14 eV for each H₂O; a root mean square), within our bar of 0.2 eV, DD-PBE0's 19%, HISS's 18% and r²SCAN's 6%. HSE06's changes between metals were off by 97% of the measured changes (0.2 eV), which misses our bar of 50%, mostly as it binds GaOOH's water too weakly. The other hybrids' were about as far off, and r²SCAN's by 25%.", "cell": {"atoms": "In32 Ga16 Zn24 O96", "side_Å": 13.0, "film's_density_g/cm³": 6.04}, "site": "cell 3, site 128, an O that was chosen beside its cell's widest void", "cell's_gap_eV": {"r²SCAN": 1.14, "HSE06": 2.24, "DD-PBE0": 3.1, "HISS": 3.12, "HSE06, relaxed": 2.34}, "charges": [{"charge": "0", "starting_structures": "174", "it_is": "two hydroxyls", "its_anions": [{"atom": "O", "its_metals_(and_how_many_O_each_has)": "Zn at 2.12 Å (4 O), In at 2.18 Å (5 O), In at 2.21 Å (6 O)", "Bader_charge_e": -1.29}, {"atom": "O", "its_metals_(and_how_many_O_each_has)": "In at 2.19 Å (5 O), In at 2.25 Å (6 O), In at 2.43 Å (5 O)", "Bader_charge_e": -1.28}], "hydrogen": [{"nearest_O_Å": 0.981, "next_O_Å": 2.1, "between_those_O_Å": 3.07, "nearest_O's_metals": "In at 2.19 Å (5 O), In at 2.25 Å (6 O), In at 2.43 Å (5 O)", "other_H_Å": 2.905, "Bader_charge_e": 0.61}, {"nearest_O_Å": 1.043, "next_O_Å": 1.46, "between_those_O_Å": 2.49, "nearest_O's_metals": "Zn at 2.12 Å (4 O), In at 2.18 Å (5 O), In at 2.21 Å (6 O)", "other_H_Å": 2.905, "Bader_charge_e": 0.64}], "from_the_chosen_site_Å": 2.02, "film's_change": {"furthest_move": "Zn by 1.51 Å", "move_over_0.5_Å": "2 Zn and 4 O", "bonds_broken": "3 In–O and 1 Zn–O", "bonds_made": "3 Zn–O"}, "atoms_within_3.5_Å_xyz": "O 0.26 -1.11 1.08; O -0.26 1.11 -1.08; In 1.46 -0.25 -0.56; H -0.38 -1.64 0.44; H -1.10 0.63 -1.22; Zn -1.09 0.02 2.24; In -0.70 2.43 0.62; O -2.16 1.07 1.09; O -1.14 -2.31 -0.61; O 0.13 1.57 2.41; O 0.99 -1.23 -2.43; O 2.77 0.82 1.02; O 2.31 1.40 -1.62; Ga -0.31 -2.45 -2.32; O -3.07 -0.05 -1.52", "its_own_atoms'_wavenumbers_cm⁻¹": [3454, 2278, 1319, 1141, 952, 880, 442, 403, 374, 343, 328, 256], "formation_energy_eV": {"r²SCAN": -1.28, "HSE06": -0.91, "DD-PBE0": -0.92, "HISS": -0.94, "HSE06, relaxed": -0.9}, "to_add_for_a_free_energy_eV": {"against": "0.01 bar of H₂O"}, "lowest_form_of_the_other_sort": {"it_is": "a whole molecule", "its_anions": [{"atom": "O", "its_metals_(and_how_many_O_each_has)": "Ga at 2.24 Å (5 O), In at 2.53 Å (5 O)", "Bader_charge_e": -1.27}], "hydrogen": [{"nearest_O_Å": 1.015, "next_O_Å": 1.61, "between_those_O_Å": 2.62, "nearest_O's_metals": "Ga at 2.24 Å (5 O), In at 2.53 Å (5 O)", "other_H_Å": 1.579, "Bader_charge_e": 0.63}, {"nearest_O_Å": 0.98, "next_O_Å": 1.97, "between_those_O_Å": 2.87, "nearest_O's_metals": "Ga at 2.24 Å (5 O), In at 2.53 Å (5 O)", "other_H_Å": 1.579, "Bader_charge_e": 0.61}], "from_the_chosen_site_Å": 2.62, "film's_change": {"furthest_move": "O by 0.53 Å", "move_over_0.5_Å": "1 O", "bonds_made": "1 Zn–O"}, "atoms_within_3.5_Å_xyz": "O 0.00 0.00 0.00; H 0.51 -0.80 -0.27; H -0.26 -0.17 0.97; Ga -2.02 -0.18 -0.94; In 2.07 1.29 -0.68; O -0.56 -0.14 2.55; O -2.36 -1.14 0.59; O -1.09 -0.68 -2.42; O 2.37 0.65 1.33; O 2.06 -2.00 -0.09; O 0.75 2.83 -0.57; O 1.93 0.13 -2.30; O -2.34 1.72 -0.90; In 0.79 1.43 2.70; O -0.68 -3.27 -0.96; Zn 0.38 0.18 -3.47", "its_own_atoms'_wavenumbers_cm⁻¹": [3464, 2754, 1657, 1091, 824, 658, 305, 291, 213], "formation_energy_eV": {"r²SCAN": -0.5, "HSE06": -0.17, "DD-PBE0": -0.19, "HISS": -0.23, "HSE06, relaxed": -0.17}, "to_add_for_a_free_energy_eV": {"against": "0.01 bar of H₂O", "100 °C": 0.85}}}], "two_hydroxyls_over_the_whole_molecule_eV": {"r²SCAN": -0.78, "HSE06": -0.74, "DD-PBE0": -0.73, "HISS": -0.7, "HSE06, relaxed": -0.73}, "note_on_the_runs": "A run of rough relaxations has up to four, with the time of all and the steps of the longest.", "run_times": ["rough r²SCAN relaxations of a search, in our DFT code, 47 runs (168 to 171 atoms): 254 to 2,528 s each on 4 vCPUs (AMD EPYC, Intel Xeon).", "relaxations with a learned potential, and not DFT (171 atoms): 7 s on one shared H100.", "r²SCAN relaxation and single point, in our DFT code, 5 runs (168 to 171 atoms): 205 to 725 s each on 8 vCPUs (AMD EPYC, Intel Xeon).", "single points in HSE06, DD-PBE0, HISS, with the search for lower states, in our DFT code, 2 runs (171 atoms): 42 to 66 s each on one H100.", "HSE06 relaxation and single point, in our DFT code, 2 runs (171 atoms): 30 to 42 s each on one H100.", "r²SCAN force constants by finite differences, in our DFT code, 3 runs (168 to 171 atoms): 261 to 1,360 s each on 8 vCPUs (AMD EPYC, Intel Xeon).", "the molecule H₂O in each method, with its modes, in our DFT code (3 atoms): 161 s on 8 vCPUs (AMD EPYC).", "rough r²SCAN relaxations of a search, in our DFT code (168 atoms): 65 s on 8 vCPUs (AMD EPYC).", "single points in HSE06, DD-PBE0, HISS, with the search for lower states, in our DFT code (168 atoms): 39 s on one H200.", "HSE06 relaxation and single point, in our DFT code (168 atoms): 22 s on one H200.", "single points in r²SCAN, HSE06, DD-PBE0, HISS, with the search for lower states, in our DFT code (168 atoms): 120 s on one H200.", "single points in HSE06, with the search for lower states, in our DFT code (168 atoms): 36 s on one H200."]}